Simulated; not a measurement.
{"material": "Cmcm CaAg(010) on Pmmn CuTe(001)", "family": "joints between two conductors", "design": {"substrate": "CuTe", "film": "CaAg", "fit": 1}, "method": "One abrupt interface between two stoichiometric slabs in vacuum, at 0 K, with the film strained to the substrate. Indices are on the axes of each space group's standard setting. Each crystal was relaxed beforehand in r²SCAN+rVV10 in VASP. The learned potential PET-MAD ranked its faces and endings, and with D3 chose the arrangement, and but for magnetic metals and some other magnets set the film's thinning and inner displacements and each slab's far face, which DFT holds as they are. r²SCAN+rVV10 in our DFT code (PAW, 480 eV, dipole correction) relaxed up to 6 Å on each side of the interface, and the same atoms of each slab alone, for up to three pairs of endings. The values are those of the pair with the highest work of separation less the cost of its two cuts, which is the potential's less what the bare slabs gain in DFT.", "check_against_measurements": {"summary": "The works were compared with published values for 30 pairs. The 6 pairs of solid elements, whose values rest on estimated surface energies, were 0.27 J/m² off (root mean square), but the 24 of a metal on a carbide, nitride or boride, mostly measured as liquid drops and then raised by 28% (the median by which the solid metals' calculated surface energies exceed their liquids' measured surface tensions), were 1.3 J/m² too high on average, and their differences hardly beat predicting none (1.15 against 1.26 J/m²). The work functions of 41 faces, nearly all of elements, were 0.31 eV off, and 0.11 eV too low on average. Works between other compounds, and the distance, are unchecked. About a fifth of the library was added after this comparison: most of its magnets, ordered alloys and semimetals, every crystal of over 24 atoms, and those with Pr, Nd or a noble gas.", "properties": {"work of separation": {"bar": "missed, with an error in a change of 1.18 J/m², against a bar of 0.45 and 1.44 for predicting no change", "least_change_taken_as_resolved": "1.45 J/m²"}, "contact potential": {"bar": "missed, with an error in a change of 0.41 eV, against a bar of 0.30 and 0.82 for predicting no change", "least_change_taken_as_resolved": "0.45 eV"}}}, "warnings": ["Nothing tests how far the two crystals would react in time, or whether this interface could be grown. Other faces, endings or oxygen contents can give very different values."], "substrate": {"formula": "CuTe", "space_group": "Pmmn", "lattice_lengths_A": [3.195, 3.984, 7.101], "face": "(001)", "cells_in_the_ending": 1, "outer_planes_before_relaxing": "Te, Cu at 1.7 Å, Cu at 2.2 Å", "on_the_relaxed_bare_face": "each element's outermost atom lies at a depth of 0.0 Å for Te and 1.7 Å for Cu", "bare_work_function_eV": 4.71}, "film": {"formula": "CaAg", "space_group": "Cmcm", "lattice_lengths_A": [3.979, 11.276, 4.695], "face": "(010)", "cells_in_the_ending": 1, "outer_planes_before_relaxing": "Ca, Ag at 0.8 Å, Ag at 2.4 Å", "on_the_relaxed_bare_face": "each element's outermost atom lies at a depth of 0.0 Å for Ca and 0.8 Å for Ag", "note": "The lattice lengths are the unstrained crystal's, and the bare levels the strained film's.", "bare_work_function_eV": 2.67}, "fit": "2 cells of CaAg(010) on 3 of CuTe(001), with [100] along [010], in 38.2 Å² and 48 atoms; the film is strained by +2.1% and +0.1% in the plane and −1.0% along its normal", "values": {"work_of_separation_J_per_m2": 1.38, "shortest_distance_across_A": 2.97, "contact_potential_eV": -2.04}, "standard_errors": {}, "definitions": {"work_of_separation_J_per_m2": "The energy to part the interface into two relaxed slabs, with the film still strained.", "shortest_distance_across_A": "The shortest distance between an atom of the substrate and one of the film.", "contact_potential_eV": "The film's work function less the substrate's, on the bare faces that join."}, "search": ["the learned potential PET-MAD, with D3's dispersion, relaxed 32 placings, and has a work of separation of 1.58 J/m² for this one", "CuTe ends, before relaxing and in one cell of its face, in Te, Cu at 1.7 Å, Cu at 2.2 Å", "CaAg ends, before relaxing and in one cell of its face, in Ca, Ag at 0.8 Å, Ag at 2.4 Å"], "other_endings": [], "bonding": "shortest distance across 2.97 Å (Ag–Te, the film's atom first); contacts within 1.17 times their covalent radii and 0.7 Å of both atoms' shortest: Ag–Te 2.6 per nm² at 2.97 Å, Ca–Te 20.9 per nm² at 3.13–3.51 Å", "structure": {"cell_A": [[0.0, 3.984, 0.0], [-9.585, 0.0, 0.0], [0.0, 0.0, 40.32]], "symbols": "Te Cu Cu Te Te Cu Cu Te Te Cu Cu Te Te Cu Cu Te Te Cu Cu Te Te Cu Cu Te Ca Ag Ag Ca Ca Ag Ag Ca Ca Ag Ag Ca Ca Ag Ag Ca Ca Ag Ag Ca Ca Ag Ag Ca", "substrate_atoms": 24, "positions_from_the_learned_potential_A": [[-4.79, 3.97, 6.59], [-4.79, 1.98, 8.26], [-6.38, 3.98, 8.78], [-6.39, 1.98, 10.43], [-4.8, 0.0, 13.51], [-4.83, 1.99, 15.07], [-6.51, 0.01, 15.58], [-6.33, 2.0, 17.27], [-1.6, 3.97, 6.59], [-1.6, 1.98, 8.26], [-3.19, 3.98, 8.78], [-3.2, 1.98, 10.43], [-1.55, 0.01, 13.52], [-1.46, 2.0, 15.17], [-3.12, 0.01, 15.59], [-3.31, 2.0, 17.27], [-7.99, 3.97, 6.59], [-7.99, 1.98, 8.26], [-9.58, 3.98, 8.78], [-0.0, 1.98, 10.43], [-8.06, 0.01, 13.5], [-8.12, 2.0, 15.14], [-9.57, 0.01, 15.76], [-0.02, 2.0, 17.56], [-4.84, 0.02, 33.73], [-2.44, 2.01, 32.97], [-4.84, 2.02, 31.37], [-2.45, 0.02, 30.62], [-4.85, 2.01, 28.23], [-2.45, 0.02, 27.46], [-4.85, 0.02, 25.83], [-2.45, 2.01, 25.07], [-4.85, 0.02, 22.61], [-2.49, 2.01, 21.89], [-4.84, 2.01, 20.24], [-2.19, 0.01, 19.35], [-0.05, 0.02, 33.73], [-7.24, 2.01, 32.97], [-0.05, 2.02, 31.37], [-7.24, 0.02, 30.62], [-0.06, 2.01, 28.23], [-7.24, 0.02, 27.46], [-0.06, 0.02, 25.83], [-7.24, 2.01, 25.07], [-0.05, 0.02, 22.75], [-7.2, 2.01, 21.89], [-0.05, 2.01, 20.52], [-7.5, 0.01, 19.34]], "relaxed_positions_A": [[-4.79, 3.97, 6.59], [-4.79, 1.98, 8.26], [-6.38, 3.98, 8.78], [-6.39, 1.98, 10.43], [-4.81, -0.0, 13.57], [-4.84, 1.99, 15.1], [-6.58, -0.0, 15.62], [-6.31, 1.99, 17.33], [-1.6, 3.97, 6.59], [-1.6, 1.98, 8.26], [-3.19, 3.98, 8.78], [-3.2, 1.98, 10.43], [-1.56, -0.0, 13.52], [-1.39, 1.99, 15.13], [-3.06, -0.0, 15.61], [-3.3, 1.99, 17.31], [-7.99, 3.97, 6.59], [-7.99, 1.98, 8.26], [-9.58, 3.98, 8.78], [-0.0, 1.98, 10.43], [-8.05, -0.0, 13.49], [-8.18, 1.99, 15.1], [-9.56, -0.0, 15.78], [-0.02, 1.99, 17.61], [-4.83, 0.01, 33.85], [-2.44, 2.0, 33.09], [-4.84, 2.0, 31.5], [-2.44, 0.01, 30.74], [-4.84, 2.0, 28.35], [-2.45, 0.01, 27.58], [-4.84, 0.01, 25.95], [-2.45, 2.0, 25.19], [-4.84, 0.0, 22.72], [-2.48, 2.0, 21.97], [-4.84, 2.0, 20.34], [-2.23, 0.0, 19.47], [-0.04, 0.01, 33.85], [-7.23, 2.0, 33.09], [-0.04, 2.0, 31.5], [-7.24, 0.01, 30.74], [-0.05, 2.0, 28.35], [-7.24, 0.01, 27.58], [-0.05, 0.01, 25.95], [-7.24, 2.0, 25.19], [-0.05, 0.0, 22.83], [-7.21, 2.0, 21.97], [-0.05, 1.99, 20.58], [-7.46, 0.0, 19.45]], "largest_force_eV_per_A": 0.033}, "run_times": ["structure search with the learned potential PET-MAD and D3 (48 atoms): 67 s on 16 vCPUs (AMD EPYC).", "r²SCAN+rVV10 relaxation of a slab in our DFT code (48 atoms): 341 s on 16 vCPUs (Intel Xeon).", "r²SCAN+rVV10 single point of a slab in our DFT code, 3 runs (24 to 48 atoms): 15 to 85 s each on 16 vCPUs (AMD EPYC).", "r²SCAN+rVV10 relaxation of a slab in our DFT code, 2 runs (24 atoms): 16 to 27 s each on 16 vCPUs (AMD EPYC, Intel Xeon)."]}